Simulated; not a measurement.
{"material": "amorphous Si₃₃Se₆₇", "family": "infrared chalcogenide glasses", "design": {"base": "Se", "second": "Si", "second_percent": 33, "third": null, "third_percent": 0, "fourth": null, "fourth_percent": 0}, "nominal_atomic_percent": {"Se": 67.0, "Si": 33.0}, "method": "One cell of this glass, which learned potentials quenched from the melt and DFT then relaxed. One cell's values scatter about the glass's. The melts were cooled under a load, which was chosen to bring six trial glasses near their measured densities. So fast a quench leaves more disorder than a real glass has, and the composition may really crystallise or unmix. VASP then calculated the cells in r²SCAN+rVV10 at one k-point, without spin. A cell counts as relaxed if no force is over 0.15 eV/Å. A learned potential proposes how the ions follow a strain or a field, and directions in which it slides are pinned. That can leave one cell's modulus a fifth too high. The moduli are Voigt's averages, an upper bound. Neighbours are counted within 0.4 Å of the sum of their covalent radii but not across four-membered rings, and their means are over the atoms. The mean bond length averages each kind of bond's median. The formation energy is from the elements' crystals and molecules, whose runs had their own cutoff and k-meshes, with no correction. The electrons' responses are plain r²SCAN's. The spectrum is of independent electrons on a finer mesh, with the empty bands raised by HSE06's shift. Tauc's line is fitted where α is 100,000 to 400,000 per cm. The index is at 1550 nm, from that spectrum alone. The index leaves out the defects' absorption, below the Tauc gap or under 0.25 eV in r²SCAN. A nearly gapless cell's index can be a fifth from the others'.", "check_against_measurements": {"summary": "Against measurements on chalcogenide films and glasses, this method's mean error, and its root-mean-square error in a change, were: density 3% low and 4% (32 cases, and 1 with no value); Young's modulus 14% low and 20% (32 cases); index 7% high and 11% (18 cases); dielectric constant κ 4% high and 24% (8 cases, and 2 with no value); Tauc gap 22% low and 29% (27 cases). Over amorphous materials of all sorts, they were 1% high and 2% for 50 bond lengths, and 1% high and 13% for 53 coordination numbers. Between like materials the Tauc gap did no better than predicting no change. There were too few cases to judge dielectric constant κ. No formation energy or thermal conductivity was compared.", "properties": {"density": {"bar": "met", "least_change_taken_as_resolved": "10%"}, "Young's modulus": {"bar": "missed, with an error in a change of 20%, against a bar of 13% and 44% for predicting no change", "least_change_taken_as_resolved": "22%"}, "refractive index": {"bar": "missed, with an error in a change of 11%, against a bar of 3.5% and 22% for predicting no change", "least_change_taken_as_resolved": "13%"}, "mean bond length": {"bar": "missed, with an error in a change of 2.7% among films, against a bar of 2% and 22% for predicting no change", "least_change_taken_as_resolved": "4%"}, "mean coordination number": {"bar": "missed, with an error in a change of 13% (15% among films), against a bar of 10% and 69% for predicting no change", "least_change_taken_as_resolved": "17%"}}, "failed": {"Tauc gap, between like materials": "an error in a change of 29%, against a bar of 9% and 24% for predicting no change"}}, "atoms_in_the_cell": {"Se": 67, "Si": 33}, "density_g_per_cm3": 3.286, "youngs_modulus_gpa": 14.562, "mean_coordination": 2.66, "mean_bond_length_angstrom": 2.289, "formation_energy_ev_per_atom": -0.428, "bulk_modulus_gpa": 11.311, "shear_modulus_gpa": 5.664, "failures": [], "structure_from_the_learned_potential": {"cubic_cell_side_angstrom": 14.523, "positions_angstrom": {"Se": [[14.345, 8.762, 14.275], [3.874, 12.387, 6.624], [8.069, 4.838, 12.401], [4.986, 7.029, 4.715], [8.553, 0.78, 4.882], [5.266, 2.351, 2.445], [3.59, 7.383, 8.232], [1.195, 12.449, 4.018], [2.391, 4.827, 10.566], [13.731, 5.356, 2.578], [10.667, 12.813, 3.127], [5.409, 1.938, 6.425], [11.011, 7.044, 0.338], [11.338, 10.132, 13.125], [2.567, 4.8, 3.214], [1.082, 2.208, 1.036], [12.39, 6.643, 11.57], [10.702, 2.593, 11.031], [2.493, 1.483, 4.326], [13.809, 3.665, 10.662], [8.268, 0.783, 1.413], [5.588, 3.383, 9.737], [6.999, 6.89, 9.368], [12.654, 3.957, 13.811], [7.954, 11.379, 5.137], [8.224, 7.976, 6.307], [8.012, 8.497, 12.562], [14.456, 6.937, 8.186], [5.188, 10.095, 10.232], [10.044, 13.689, 10.248], [1.979, 9.11, 5.334], [10.791, 13.191, 6.795], [7.477, 4.662, 4.314], [5.558, 13.668, 3.772], [7.588, 1.15, 11.914], [4.708, 6.877, 12.016], [1.305, 2.909, 7.465], [4.943, 10.208, 14.027], [1.304, 8.304, 11.31], [1.987, 5.521, 14.31], [7.328, 12.109, 12.275], [12.574, 9.907, 9.718], [10.165, 4.102, 2.059], [4.985, 13.957, 0.066], [13.499, 0.357, 9.096], [10.367, 13.243, 13.937], [13.796, 0.606, 5.299], [12.042, 3.049, 7.403], [13.519, 0.494, 13.059], [10.792, 6.742, 8.58], [4.778, 3.115, 13.149], [4.617, 10.671, 3.64], [7.022, 13.528, 8.004], [11.34, 9.588, 6.017], [13.617, 12.148, 0.983], [2.399, 1.34, 10.747], [0.152, 11.856, 12.029], [8.62, 2.337, 8.245], [2.718, 8.293, 1.794], [8.923, 10.57, 8.765], [12.215, 1.015, 1.786], [2.105, 13.72, 7.443], [5.548, 5.898, 1.076], [7.666, 11.554, 1.483], [8.37, 7.548, 2.563], [1.467, 10.489, 8.642], [11.107, 5.927, 4.933]], "Si": [[9.345, 5.689, 3.499], [5.015, 7.848, 9.944], [9.391, 13.173, 5.004], [1.407, 14.292, 5.344], [9.087, 1.237, 10.195], [2.838, 11.201, 4.964], [6.491, 6.357, 3.114], [12.355, 8.102, 13.339], [9.156, 10.037, 6.544], [3.311, 6.134, 1.529], [7.432, 0.925, 6.877], [3.632, 8.64, 3.825], [6.587, 3.196, 11.759], [12.381, 2.321, 9.543], [13.503, 2.046, 0.2], [1.036, 4.414, 1.556], [6.341, 10.047, 12.209], [4.747, 1.174, 4.354], [6.965, 6.682, 11.636], [9.2, 13.231, 1.391], [3.779, 3.124, 11.104], [9.164, 12.785, 8.368], [6.084, 0.309, 1.872], [12.398, 13.924, 0.194], [0.199, 10.162, 10.512], [6.235, 12.066, 14.275], [10.456, 7.528, 6.434], [13.879, 1.72, 7.268], [1.245, 3.048, 9.75], [13.461, 10.778, 13.688], [12.686, 7.666, 9.492], [1.631, 8.244, 9.059], [11.987, 5.129, 1.105]]}}, "structure_relaxed_by_dft": {"cubic_cell_side_angstrom": 14.647, "positions_angstrom": {"Se": [[14.419, 8.84, 14.381], [3.979, 12.424, 6.708], [8.065, 4.856, 12.452], [5.039, 7.064, 4.728], [8.622, 0.754, 4.924], [5.332, 2.337, 2.416], [3.586, 7.579, 8.348], [1.294, 12.535, 4.133], [2.397, 4.892, 10.579], [13.862, 5.436, 2.496], [10.765, 12.925, 3.187], [5.457, 1.917, 6.41], [11.083, 7.072, 0.295], [11.387, 10.199, 13.281], [2.575, 4.833, 3.184], [1.071, 2.295, 0.938], [12.494, 6.715, 11.667], [10.775, 2.605, 11.066], [2.538, 1.484, 4.333], [13.885, 3.717, 10.72], [8.368, 0.767, 1.451], [5.592, 3.405, 9.779], [6.967, 6.961, 9.466], [12.657, 3.936, 13.926], [8.034, 11.471, 5.186], [8.313, 8.061, 6.406], [8.065, 8.495, 12.664], [14.598, 7.092, 8.291], [5.226, 10.191, 10.414], [10.08, 13.836, 10.298], [2.03, 9.167, 5.365], [10.87, 13.293, 6.845], [7.557, 4.711, 4.325], [5.597, 13.773, 3.759], [7.62, 1.171, 11.936], [4.705, 6.938, 12.138], [1.295, 2.894, 7.55], [5.079, 10.29, 14.213], [1.291, 8.435, 11.431], [2.064, 5.599, 14.399], [7.49, 12.118, 12.421], [12.646, 9.991, 9.876], [10.28, 4.172, 2.104], [5.134, 14.056, 0.03], [13.62, 0.359, 9.225], [10.48, 13.365, 14.105], [13.996, 0.507, 5.417], [12.15, 2.968, 7.435], [13.616, 0.485, 13.202], [10.963, 6.798, 8.63], [4.787, 3.125, 13.195], [4.713, 10.71, 3.727], [7.085, 13.653, 8.02], [11.41, 9.686, 6.083], [13.693, 12.223, 1.011], [2.372, 1.406, 10.843], [0.055, 11.965, 12.186], [8.642, 2.37, 8.28], [2.787, 8.354, 1.816], [8.97, 10.709, 8.827], [12.366, 1.006, 1.824], [2.295, 13.885, 7.5], [5.607, 5.937, 1.098], [7.77, 11.672, 1.531], [8.431, 7.599, 2.581], [1.422, 10.683, 8.789], [11.155, 5.98, 5.014]], "Si": [[9.429, 5.757, 3.526], [5.01, 7.953, 10.082], [9.462, 13.275, 5.052], [1.524, 14.41, 5.418], [9.137, 1.276, 10.233], [2.929, 11.258, 5.049], [6.553, 6.404, 3.133], [12.428, 8.168, 13.445], [9.225, 10.138, 6.614], [3.367, 6.19, 1.529], [7.482, 0.934, 6.901], [3.689, 8.693, 3.859], [6.595, 3.206, 11.797], [12.482, 2.327, 9.605], [13.585, 2.065, 0.2], [1.056, 4.493, 1.501], [6.432, 10.097, 12.362], [4.797, 1.164, 4.333], [6.959, 6.718, 11.73], [9.309, 13.347, 1.442], [3.778, 3.18, 11.15], [9.225, 12.923, 8.415], [6.172, 0.29, 1.873], [12.515, 14.029, 0.228], [0.147, 10.286, 10.649], [6.374, 12.154, 14.415], [10.551, 7.614, 6.504], [14.017, 1.665, 7.362], [1.212, 3.106, 9.835], [13.507, 10.858, 13.835], [12.809, 7.756, 9.6], [1.626, 8.425, 9.175], [12.079, 5.175, 1.08]]}}, "run_times": ["melt and quench on a learned NEP in LAMMPS, and an anneal on PET-MAD-S 1.6, 6 runs (100 atoms): 668 to 1,056 s each on 4 vCPUs (AMD EPYC, Intel Xeon).", "r²SCAN+rVV10 relaxation in VASP, 6 runs (100 atoms): 309 to 1,628 s each on 16 vCPUs (AMD EPYC, Intel Xeon).", "r²SCAN response to a field in VASP, 4 runs (100 atoms): 985 to 1,423 s each on 16 vCPUs (AMD EPYC, Intel Xeon).", "r²SCAN+rVV10 force constants in VASP, 4 runs (100 atoms): 311 to 837 s each on 16 vCPUs (AMD EPYC, Intel Xeon).", "r²SCAN+rVV10 elastic constants in VASP, 4 runs (100 atoms): 772 to 1,144 s each on 16 vCPUs (Intel Xeon).", "HSE06 levels in VASP, 4 runs (100 atoms): 134 to 323 s each on 16 vCPUs (AMD EPYC, Intel Xeon).", "r²SCAN optical spectrum in VASP, 4 runs (100 atoms): 354 to 508 s each on 16 vCPUs (Intel Xeon).", "r²SCAN+rVV10 elastic constants in VASP, with no result, 2 runs: 882 to 1,124 s each on 16 vCPUs (AMD EPYC, Intel Xeon)."]}